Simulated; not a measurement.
{"material": "amorphous SiO₂/largely crystalline HfO₂ with an oxide layer of 75% Ge and 25% Sr", "family": "dipole layers between amorphous silica and largely crystalline hafnia", "design": {"dopant": "Ge", "codopant": "Sr", "share": 25}, "added_cations_1e14_per_cm2": {"Ge": 5.44, "Sr": 1.81}, "method": "Learned potentials made this structure. NEP89 quenched the two films, and PET-MAD relaxed them, and then, with every mass set to 25 u, melted the middle of the stack at 5000 K, held it at 3200 K for 4.5 ps, cooled it to 1400 K in 9 ps and then to 100 K, and relaxed it. r²SCAN at 500 eV (PAW, Γ point, dipole correction) then relaxed it for up to 12 steps, towards 0.12 eV/Å. Atoms tagged 0 stayed where the potentials put them, and those tagged 2 moved as one body. The undoped stacks' and crystalline oxides' values were calculated beforehand in the DFT code, with the same PAW files. A threshold shift is the vacuum step of a blank, which is the same stack with a layer of HfO₂, less this stack's.", "check_against_measurements": "This method missed its check: for six elements, differences between mean shifts were 0.32 V off, where 0.25 was allowed and predicting no change gives 0.44. That supports a large change's direction, and not its size. The other quantities are unchecked. No measured shift was compared for Ge. Measured with Sr alone, in other stacks: the most negative of five caps of unknown dose (Kirsch et al., Applied Physics Letters, 2008), whose shifts were 0.25 to 0.6 V in size (Sivasubramani et al., VLSI Symposium 2007).", "limits": "There is no silicon channel, gate metal or fixed charge, and the layer was put at the interface by hand. The potentials have no explicit long-range electrostatics. PET-MAD's energies favour large dipoles more than r²SCAN's do, so it probably exaggerates differences between layers. The slab's free faces can set its gap. The melt's height is fixed by an assumed volume for each oxide, which the added thickness mostly repeats.", "note": "This is one small glass. Its step scatters from glass to glass by 0.6 to 1.2 V, depending on the layer, so only the mean of many is a prediction. A state's shares are as the DFT code divides it among the atoms, and another division would give other shares.", "zero_of_the_shifts": "The blank only adds HfO₂ to HfO₂, which should shift nothing, yet its vacuum step lies 0.26 ± 0.05 V from that of the stack with no layer, for an unknown cause. So the zero of these shifts is unsure by about that much, and those from the blank were mostly more negative than the measured ones.", "threshold_shift_of_all_cells_V": {"mean": -0.5, "standard_error": 0.07, "cells": 128, "mean_from_the_stack_with_no_layer": -0.235}, "r2SCAN": {"vacuum_step_hafnia_less_silica_eV": -0.746, "slab_gap_eV": 3.56, "highest_filled_state_shares": {"O": 0.95, "Si": 0.0, "Hf": 0.02, "Ge": 0.02, "Sr": 0.01}, "lowest_empty_state_shares": {"O": 0.59, "Si": 0.1, "Hf": 0.01, "Ge": 0.28, "Sr": 0.01}, "threshold_shift_V": -0.803, "largest_force_left_eV_per_angstrom": 0.075, "dopants": {"Ge": {"effective_coordination_number": 4.09, "oxygen_bond_angstrom": 1.764, "share_of_its_oxygens_on_Si": 0.45, "share_of_its_oxygens_on_Hf": 0.3}, "Sr": {"effective_coordination_number": 4.57, "oxygen_bond_angstrom": 2.448, "share_of_its_oxygens_on_Si": 0.64, "share_of_its_oxygens_on_Hf": 0.18}}, "Si_O_Si_bridges": 41, "oxygens_on_one_Si": 14, "O_O_bonds": 0}, "structure_from_the_learned_potentials": {"cell_angstrom": [10.5, 10.5, 29.0], "elements": "O O Si O O O O O O O Si O O O Si Si O O Si Si O O Si Si O O Si O Si Si O Si Si Si Si Si O Si Si O Si O Si O O O O O Si O O O O O O Si O O O O O O O Si O O Si O O O O O Hf O O Hf O O O O O Hf Hf Hf O Hf O O O O Hf O O O Hf O O Hf Hf O O O O O O O Hf O O O Hf Hf Hf O O O O O O O O Hf O O O Hf Hf Hf O Hf O Hf O O Hf O O O O Hf Hf Hf O O O O O Ge Sr O O Ge Ge O O Ge O O Sr O Ge Ge O O O O", "tags": "0101110100101101000010010111110001110000000001010000111101111101111110002112122122111122222122111122112112122111211221212211211212222112112212211111111111111111111111", "positions_angstrom": [[8.918, 8.432, 8.283], [4.133, 7.979, 13.066], [9.775, 1.052, 7.049], [7.761, 10.188, 10.136], [9.723, 8.67, 10.98], [5.769, 1.121, 11.216], [4.837, 8.443, 7.881], [1.232, 4.257, 11.934], [6.283, 1.078, 8.497], [0.777, 1.049, 6.462], [5.136, 4.94, 15.625], [5.702, 6.305, 5.453], [0.973, 10.442, 10.97], [5.049, 6.752, 9.9], [7.134, 6.383, 6.325], [2.685, 8.551, 13.49], [3.78, 4.45, 5.198], [2.109, 9.531, 5.337], [1.842, 8.138, 6.178], [5.511, 2.351, 7.851], [4.34, 3.803, 16.47], [2.535, 3.349, 7.151], [4.111, 5.93, 5.848], [8.075, 4.048, 10.345], [6.579, 3.515, 7.628], [1.577, 8.268, 12.312], [2.393, 0.451, 10.362], [3.106, 0.968, 11.67], [0.351, 9.272, 11.986], [8.524, 8.741, 9.86], [4.159, 5.885, 7.472], [8.142, 3.76, 7.35], [2.794, 3.078, 8.72], [10.357, 5.423, 15.566], [2.719, 4.51, 11.303], [10.264, 4.481, 12.648], [8.94, 2.442, 6.75], [2.239, 0.499, 6.035], [9.228, 8.556, 6.692], [8.087, 7.658, 5.923], [5.133, 6.892, 8.316], [8.111, 5.044, 6.325], [3.501, 2.99, 5.887], [4.367, 2.756, 8.92], [4.866, 2.257, 6.377], [10.337, 9.891, 13.408], [2.849, 6.98, 5.53], [6.771, 4.93, 10.484], [3.508, 9.333, 8.21], [3.264, 0.193, 7.316], [6.653, 6.576, 7.867], [2.259, 8.384, 7.747], [7.523, 7.556, 10.378], [3.975, 3.519, 11.615], [8.406, 1.983, 15.097], [4.458, 6.39, 12.915], [0.204, 7.961, 6.235], [2.414, 4.333, 9.684], [7.789, 2.412, 10.495], [5.972, 6.474, 12.322], [4.483, 5.38, 14.172], [1.308, 2.098, 13.784], [8.663, 4.085, 8.861], [6.904, 1.054, 10.043], [3.317, 9.796, 9.731], [9.25, 4.622, 11.322], [6.397, 6.484, 10.782], [2.048, 1.757, 9.409], [0.033, 3.8, 15.757], [9.102, 10.183, 6.44], [2.8, 1.732, 5.104], [9.939, 0.973, 8.669], [10.299, 7.957, 23.469], [4.898, 8.002, 19.648], [8.425, 2.484, 20.166], [6.799, 2.709, 23.471], [1.485, 4.862, 20.198], [1.552, 4.002, 23.843], [3.299, 1.234, 22.082], [4.418, 9.416, 15.958], [10.297, 9.208, 21.885], [3.299, 2.708, 23.469], [4.315, 1.991, 17.352], [0.01, 9.085, 19.819], [7.746, 2.79, 17.773], [8.543, 6.229, 18.074], [8.549, 1.563, 23.896], [3.299, 6.485, 22.084], [6.8, 6.484, 22.083], [8.547, 9.252, 23.843], [8.549, 5.372, 22.371], [8.574, 10.128, 20.253], [10.3, 6.486, 22.08], [1.548, 1.561, 23.894], [1.382, 1.02, 17.666], [6.613, 4.248, 15.343], [2.549, 2.638, 18.497], [10.15, 3.799, 19.801], [3.299, 7.958, 23.47], [5.049, 1.562, 23.895], [1.544, 10.436, 20.239], [2.321, 7.744, 14.835], [10.298, 1.235, 22.083], [0.078, 1.039, 15.842], [9.988, 7.519, 18.691], [5.05, 6.812, 23.895], [5.174, 6.427, 18.432], [6.798, 9.207, 21.887], [10.298, 3.959, 21.889], [10.263, 5.044, 18.309], [6.606, 9.268, 19.717], [8.684, 1.11, 18.698], [6.8, 7.957, 23.47], [1.676, 7.869, 19.911], [1.035, 6.166, 16.399], [5.045, 4.002, 23.844], [8.546, 4.004, 23.845], [9.664, 3.053, 13.126], [6.799, 1.235, 22.084], [5.148, 5.107, 20.238], [8.551, 6.811, 23.896], [5.049, 0.121, 22.37], [10.247, 10.323, 18.257], [10.48, 2.246, 18.589], [3.299, 3.958, 21.885], [3.383, 3.946, 19.735], [6.823, 3.748, 19.688], [1.548, 0.122, 22.368], [3.21, 0.177, 18.185], [5.049, 5.372, 22.371], [5.048, 9.252, 23.844], [8.548, 0.123, 22.37], [6.799, 3.957, 21.887], [2.914, 7.902, 17.807], [3.266, 9.277, 19.657], [1.547, 9.252, 23.841], [5.917, 1.549, 16.227], [8.512, 5.118, 20.169], [3.299, 9.206, 21.886], [10.299, 2.708, 23.471], [1.403, 6.384, 18.396], [1.548, 5.372, 22.371], [1.548, 6.812, 23.896], [5.096, 2.756, 19.142], [3.298, 5.898, 11.861], [5.009, 10.402, 20.287], [4.352, 1.842, 13.799], [4.477, 1.927, 12.067], [6.713, 9.628, 15.968], [2.731, 1.556, 16.076], [8.998, 9.06, 15.729], [7.194, 2.759, 16.066], [10.179, 2.421, 14.74], [7.027, 0.03, 18.241], [6.764, 5.141, 18.248], [2.931, 8.663, 16.234], [7.094, 7.699, 18.442], [1.382, 9.612, 16.346], [10.286, 2.025, 10.632], [3.301, 5.496, 18.501], [2.734, 1.294, 14.348], [10.413, 9.809, 15.268], [10.336, 5.556, 13.856], [8.931, 5.953, 16.161], [2.645, 10.118, 13.849], [5.21, 6.347, 16.439]]}, "structure_after_r2SCAN": {"cell_angstrom": [10.5, 10.5, 29.0], "elements": "O O Si O O O O O O O Si O O O Si Si O O Si Si O O Si Si O O Si O Si Si O Si Si Si Si Si O Si Si O Si O Si O O O O O Si O O O O O O Si O O O O O O O Si O O Si O O O O O Hf O O Hf O O O O O Hf Hf Hf O Hf O O O O Hf O O O Hf O O Hf Hf O O O O O O O Hf O O O Hf Hf Hf O O O O O O O O Hf O O O Hf Hf Hf O Hf O Hf O O Hf O O O O Hf Hf Hf O O O O O Ge Sr O O Ge Ge O O Ge O O Sr O Ge Ge O O O O", "tags": "0101110100101101000010010111110001110000000001010000111101111101111110002112122122111122222122111122112112122111211221212211211212222112112212211111111111111111111111", "positions_angstrom": [[8.918, 8.432, 8.283], [4.142, 7.752, 13.112], [9.775, 1.052, 7.049], [7.732, 10.145, 10.135], [9.712, 8.546, 10.887], [5.722, 1.069, 11.206], [4.837, 8.443, 7.881], [1.192, 4.1, 11.925], [6.283, 1.078, 8.497], [0.777, 1.049, 6.462], [5.002, 4.485, 15.507], [5.702, 6.305, 5.453], [0.963, 10.323, 10.868], [5.015, 6.727, 9.896], [7.134, 6.383, 6.325], [2.643, 8.308, 13.363], [3.78, 4.45, 5.198], [2.109, 9.531, 5.337], [1.842, 8.138, 6.178], [5.511, 2.351, 7.851], [4.222, 3.334, 16.343], [2.535, 3.349, 7.151], [4.111, 5.93, 5.848], [8.046, 4.005, 10.324], [6.579, 3.515, 7.628], [1.605, 8.097, 12.106], [2.362, 0.422, 10.312], [3.005, 0.976, 11.637], [0.375, 9.113, 11.854], [8.474, 8.686, 9.845], [4.159, 5.885, 7.472], [8.142, 3.76, 7.35], [2.794, 3.078, 8.72], [10.172, 5.114, 15.474], [2.663, 4.419, 11.293], [10.197, 4.337, 12.597], [8.94, 2.442, 6.75], [2.239, 0.499, 6.035], [9.228, 8.556, 6.692], [8.087, 7.658, 5.923], [5.133, 6.892, 8.316], [8.111, 5.044, 6.325], [3.501, 2.99, 5.887], [4.367, 2.756, 8.92], [4.866, 2.257, 6.377], [10.335, 9.673, 13.276], [2.849, 6.98, 5.53], [6.734, 4.882, 10.4], [3.508, 9.333, 8.21], [3.264, 0.193, 7.316], [6.653, 6.576, 7.867], [2.259, 8.384, 7.747], [7.458, 7.523, 10.387], [3.952, 3.458, 11.564], [8.225, 1.643, 14.745], [4.426, 6.163, 12.909], [0.204, 7.961, 6.235], [2.372, 4.313, 9.674], [7.76, 2.373, 10.474], [5.941, 6.284, 12.314], [4.4, 5.04, 14.062], [1.101, 1.746, 13.641], [8.663, 4.085, 8.861], [6.876, 1.019, 10.049], [3.355, 9.797, 9.728], [9.215, 4.591, 11.288], [6.355, 6.414, 10.774], [2.043, 1.732, 9.364], [-0.143, 3.488, 15.595], [9.102, 10.183, 6.44], [2.8, 1.732, 5.104], [9.939, 0.973, 8.669], [10.075, 7.38, 23.308], [4.666, 7.493, 19.468], [8.196, 1.938, 19.98], [6.574, 2.132, 23.311], [1.275, 4.322, 20.049], [1.328, 3.425, 23.683], [3.075, 0.657, 21.921], [4.2, 9.012, 15.906], [10.073, 8.631, 21.725], [3.075, 2.131, 23.309], [4.168, 1.458, 17.168], [-0.219, 8.59, 19.659], [7.6, 2.249, 17.537], [8.336, 5.701, 17.979], [8.325, 0.986, 23.735], [3.075, 5.908, 21.923], [6.576, 5.907, 21.923], [8.323, 8.675, 23.683], [8.325, 4.794, 22.21], [8.356, 9.6, 20.079], [10.076, 5.909, 21.919], [1.324, 0.984, 23.733], [1.188, 0.59, 17.515], [6.461, 3.791, 15.177], [2.36, 2.172, 18.309], [9.937, 3.288, 19.644], [3.075, 7.381, 23.31], [4.824, 0.985, 23.734], [1.33, 9.916, 20.08], [2.129, 7.452, 14.631], [10.074, 0.658, 21.922], [-0.167, 0.73, 15.738], [9.751, 7.005, 18.598], [4.825, 6.235, 23.735], [5.004, 5.89, 18.324], [6.574, 8.63, 21.726], [10.074, 3.382, 21.728], [10.074, 4.538, 18.153], [6.386, 8.755, 19.555], [8.48, 0.582, 18.504], [6.576, 7.38, 23.31], [1.451, 7.358, 19.792], [0.842, 5.85, 16.306], [4.821, 3.425, 23.683], [8.321, 3.427, 23.685], [9.575, 2.896, 12.984], [6.575, 0.658, 21.923], [4.945, 4.558, 20.08], [8.327, 6.234, 23.735], [4.825, -0.456, 22.21], [10.053, 9.816, 18.078], [10.281, 1.737, 18.473], [3.074, 3.381, 21.725], [3.167, 3.438, 19.565], [6.609, 3.192, 19.534], [1.324, -0.455, 22.208], [3.001, -0.285, 18.032], [4.824, 4.795, 22.21], [4.824, 8.675, 23.683], [8.323, -0.454, 22.21], [6.574, 3.38, 21.727], [2.617, 7.481, 17.663], [3.043, 8.778, 19.484], [1.323, 8.675, 23.681], [5.762, 1.039, 15.998], [8.293, 4.572, 20.014], [3.075, 8.629, 21.726], [10.075, 2.131, 23.311], [1.202, 5.912, 18.297], [1.324, 4.795, 22.21], [1.324, 6.234, 23.735], [4.896, 2.229, 18.96], [3.231, 5.807, 11.841], [4.788, 9.874, 20.12], [4.179, 1.743, 13.767], [4.42, 1.869, 12.052], [6.496, 9.023, 15.788], [2.541, 1.178, 15.927], [8.815, 8.697, 15.422], [7.024, 2.264, 15.843], [9.997, 2.116, 14.579], [6.822, -0.512, 18.052], [6.576, 4.582, 18.096], [2.693, 8.272, 16.112], [6.886, 7.149, 18.358], [1.198, 9.3, 16.139], [10.26, 1.923, 10.684], [3.098, 5.023, 18.37], [2.581, 1.033, 14.192], [10.225, 9.518, 15.1], [10.21, 5.386, 13.808], [8.725, 5.582, 16.058], [2.683, 9.878, 13.668], [5.06, 5.885, 16.34]]}, "run_times": ["melt and quench of 2 cells with the learned potential PET-MAD, 64 runs (166 atoms): 2,012 to 7,295 s each on 4 vCPUs (AMD EPYC, Intel Xeon).", "r²SCAN relaxation, 128 runs (166 atoms): 103 to 1,021 s each on 16 vCPUs (AMD EPYC, Intel Xeon).", "HSE06 single point, 4 runs (166 atoms): 735 to 802 s each on 16 vCPUs (AMD EPYC, Intel Xeon)."]}